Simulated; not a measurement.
{"formula": "Mg3CdTe4", "space_group": "P-43m", "property": "a dopant's or impurity's charge states, levels and formation energy", "of": {"defect": "Rh on Mg's site"}, "series": ["Guests on Mg's site in Mg3CdTe4 (P-43m)", "Rh on Mg's site in different crystals"], "results": {"r²SCAN+rVV10": {"method": {"name": "r²SCAN+rVV10 supercell at one k-point, searched from several starting structures in PBEsol, corrected for its size, and set against HSE06's band edges, with the energies of the states that are stable or nearly so from a larger supercell of 96 atoms", "program": "VASP 6.6.1 for the supercells and the alignment of the band edges, and our DFT code for the host's permittivities, gap in HSE06 and competing phases, with our own scripts for the search, the relaxations and the size correction", "known_error": "As it's run here, against 33 measured levels of 4d and 5d metals on a site (21 in Si or Ge), this method was 0.18 eV off on average, or 14% of the gap (35% at worst), and mostly too high, where guessing mid-gap is 26% off. Any that it didn't find in the gap (5) count as at its edge. That passed our mark. The tests of the method as it's run here weren't blind: the calculation, and our rules for which values count, were refined after results on those cases had been seen, though nothing was fitted to them. Formation energies were checked only for 8 interstitial 3d metals in Si, and were 0.43 eV (16%) from measured ones on average, and mostly too low.", "formation_energies": "They are VASP's, all shifted by under 0.01 eV, which is our DFT code's difference from it on single points at a charge of 0, each with its own elements. That is because VASP's PAW files here are lighter."}, "values": {"host_band_gap_in_HSE06_eV": 2.75, "stable_charges": [2, 1, 0, -1], "transition_levels": [{"charges": "+2/+1", "above_valence_band_eV": 0.18, "below_conduction_band_eV": 2.57}, {"charges": "+1/0", "above_valence_band_eV": 0.62, "below_conduction_band_eV": 2.14}, {"charges": "0/-1", "above_valence_band_eV": 1.9, "below_conduction_band_eV": 0.85}], "formation_energy_with_fermi_level_at_valence_band_top_eV": {"+3": 1.62, "+2": 1.24, "+1": 1.42, "0": 2.04, "-1": 3.94, "-2": 7.08}, "formation_energy_with_fermi_level_in_mid_gap_eV": 2.04, "growth_for_these_energies": {"favours_the_defect": "most", "chemical_potentials_from_elements_at_0_K_eV": {"Rh": -0.04, "Mg": -1.28}, "in_equilibrium_with": ["solid RhTe (structure by analogy)", "solid MgTe from the Materials Project"]}, "unpaired_electrons": {"+2": 1, "+1": null, "0": 3, "-1": 2}, "capture_of_a_carrier": {"charge_before": -1, "captures": "hole", "zero_phonon_line_eV": 1.9, "relaxation_energy_eV": 0.31, "mean_phonon_energy_meV": 17, "huang_rhys_factor": 18.4, "classical_barrier_to_nonradiative_capture_eV": 2.06, "emission_peak_if_radiative_eV": 1.59, "emission_width_at_300_K_eV": 0.3}}, "bader_charges": {"method": "Bader's partition of r²SCAN+rVV10's density in our DFT code, on VASP's structures and spins, in units of e. They are usually much smaller than formal charges.", "by_the_cell's_charge": {"+2": {"guest": 0.02, "atom_that_it_replaces": 1.6, "nearest_neighbours": [{"element": "Te", "count": 4, "mean_charge": -0.7, "in_the_perfect_crystal": -1.36}]}, "+1": {"guest": 0.08, "atom_that_it_replaces": 1.6, "nearest_neighbours": [{"element": "Te", "count": 4, "mean_charge": -0.84, "in_the_perfect_crystal": -1.36}]}, "0": {"guest": 0.15, "atom_that_it_replaces": 1.6, "nearest_neighbours": [{"element": "Te", "count": 4, "mean_charge": -0.99, "in_the_perfect_crystal": -1.36}]}, "−1": {"guest": 0.01, "atom_that_it_replaces": 1.6, "nearest_neighbours": [{"element": "Te", "count": 4, "mean_charge": -1.07, "in_the_perfect_crystal": -1.36}]}}}, "second_code": {"method": "Our DFT code repeated the stable states in r²SCAN+rVV10 as single points on VASP's structures and spins, with its own PAW files and its own energies of the elements. It then searched each for a lower electronic state, with the spin free and the atoms held. The structures, the band edges, any change in a larger supercell and any hydrogen-like estimate are taken from the first calculation, so those aren't checked.", "levels_above_valence_band": {"(+2/+1)": {"VASP_eV": 0.18, "dft_eV": 0.17, "difference_as_percent_of_the_gap": -0.3}, "(+1/0)": {"VASP_eV": 0.62, "dft_eV": 0.61, "difference_as_percent_of_the_gap": -0.4}, "(0/−1)": {"VASP_eV": 1.9, "dft_eV": 1.89, "difference_as_percent_of_the_gap": -0.4}}, "formation_energy_from_the_elements_in_mid_gap": {"VASP_eV": 3.29, "dft_eV": 3.28, "difference_as_percent": -0.1}, "search_by_charge": {"+2": "It found no state more than 0.05 eV lower.", "+1": "It found no state more than 0.05 eV lower.", "0": "It found no state more than 0.05 eV lower.", "−1": "It found no state more than 0.05 eV lower."}}}, "HSE06": {"method": {"name": "HSE06 supercell at one k-point, with the atoms relaxed from where r²SCAN+rVV10 left them after a search in PBEsol, and corrected for its size, with r²SCAN+rVV10's changes of energy in a larger supercell of 96 atoms", "program": "Our DFT code, after the semilocal runs in VASP 6.6.1, with our own scripts for the search, the relaxations and the size correction", "known_error": "As it's run here, against 33 measured levels of 4d and 5d metals on a site (21 in Si or Ge), this method was 0.12 eV off on average, or 10% of the gap (32% at worst), and mostly too high, where guessing mid-gap is 26% off. Any that it didn't find in the gap (6) count as at its edge. That passed our mark. The tests of the method as it's run here weren't blind: the calculation, and our rules for which values count, were refined after results on those cases had been seen, though nothing was fitted to them."}, "values": {"host_band_gap_eV": 2.75, "stable_charges": [1, 0, -1], "transition_levels": [{"charges": "+1/0", "above_valence_band_eV": 0.38, "below_conduction_band_eV": 2.37}, {"charges": "0/-1", "above_valence_band_eV": 1.75, "below_conduction_band_eV": 1.0}], "capture_of_a_carrier": {"charge_before": -1, "captures": "hole", "zero_phonon_line_eV": 1.75, "relaxation_energy_eV": 0.32, "mean_phonon_energy_meV": 18, "huang_rhys_factor": 17.4, "classical_barrier_to_nonradiative_capture_eV": 1.62, "emission_peak_if_radiative_eV": 1.43, "emission_width_at_300_K_eV": 0.31}}}, "DD-RSH-CAM": {"method": {"name": "DD-RSH-CAM supercell at one k-point, with the atoms relaxed from where r²SCAN+rVV10 left them after a search in PBEsol, and corrected for its size, with r²SCAN+rVV10's changes of energy in a larger supercell of 96 atoms", "program": "Our DFT code, after the semilocal runs in VASP 6.6.1, with our own scripts for the search, the relaxations and the size correction", "known_error": "As it's run here, against 31 measured levels of 4d and 5d metals on a site (21 in Si or Ge), this method was 0.17 eV off on average, or 13% of the gap (32% at worst), and mostly too high, where guessing mid-gap is 25% off. Any that it didn't find in the gap (6) count as at its edge. That passed our mark. It gave no value for 2 more. The tests of the method as it's run here weren't blind: the calculation, and our rules for which values count, were refined after results on those cases had been seen, though nothing was fitted to them."}, "values": {"host_band_gap_eV": 3.35, "stable_charges": [1, 0, -1], "transition_levels": [{"charges": "+1/0", "above_valence_band_eV": 0.28, "below_conduction_band_eV": 3.07}, {"charges": "0/-1", "above_valence_band_eV": 2.0, "below_conduction_band_eV": 1.36}]}}}, "formation_energy_from_the_elements_in_mid_gap": {"about": "The guest comes from its element at 0 K, and any atom that it replaces returns to its own, so no compound limits their chemical potentials. The Fermi level is in the middle of HSE06's gap, and each method has its own lowest charge there. The elements have r²SCAN's structures and magnetic orders in each method, but for weak moments and moves worth under 0.05 eV, and any change that r²SCAN found in a larger supercell is added in each. Unless it's noted otherwise, the r²SCAN and rev-vdW-DF2 values are VASP's, shifted by our DFT code's difference from it on single points in r²SCAN. The HSE06 value comes from the same code and supercells as its levels, with no dispersion forces. The rev-vdW-DF2 value comes from single points in VASP on r²SCAN's structures and spins, at each charge within 0.5 eV of the lowest in r²SCAN. HSE06's and rev-vdW-DF2's formation energies haven't been checked against measurements. HSE06's value rests on elemental Rh, and a hybrid is poorly suited to a metal with partly filled d bands.", "r²SCAN+rVV10": {"program": "VASP, shifted towards our DFT code", "charge": 0, "energy_eV": 3.28}, "HSE06": {"program": "our DFT code", "charge": 0, "energy_eV": 2.59, "by_charge_with_fermi_level_at_valence_band_top_eV": {"+1": 2.2, "0": 2.59, "−1": 4.34}}, "rev-vdW-DF2": {"program": "VASP, shifted towards our DFT code", "charge": 0, "energy_eV": 3.39}, "agreement": {"on_the_sign": "they agree", "spread_eV": 0.8, "spread_as_percent_of_the_mean_size": 26}}, "explaining_quantities": {"about": "These are for the first supercell, and the charges that came out stable, except those whose energy is only an estimate. Each functional relaxes from the last one's structure, and stops once it's predicted to gain under 8 meV more (16 in r²SCAN, after its first step), so distances may be a few hundredths of an Å off its own minimum, or still the last one's. One k-point can split bonds that should be equal, by as much as 6% for a soft centre in a narrow gap, and so a splitting of that size doesn't show a real distortion. A guest's move off its site may be false too. Orbitals are Kohn–Sham ones at the supercell's one k-point, which misses the band edges, and count from that functional's own valence-band top with no correction for the cell's charge, so they aren't transition levels. The nearest atoms needn't all be bonded.", "host_band_edges_on_r²SCAN+rVV10's_structure_with_the_mean_potentials_aligned": {"r²SCAN+rVV10": {"valence_band_top_eV": 0.0, "conduction_band_bottom_eV": 2.4}, "HSE06": {"valence_band_top_eV": -0.29, "conduction_band_bottom_eV": 2.46}}, "host_static_permittivity_in_r²SCAN_principal_values": [7.9, 7.9, 7.9], "r²SCAN+rVV10": {"moments_and_shares": "within VASP's atomic spheres", "nearest_atoms_of_the_replaced_atom_Å": {"Te": [2.79, 2.78, 2.79, 2.79]}, "by_charge": {"+2": {"nearest_atoms_Å": {"Te": [2.57, 2.57, 2.59, 2.59]}, "guest_off_its_site_Å": 0.11, "largest_move_of_a_host_atom_Å": 0.29, "the_cell's_moment_μB": 1, "moment_on_the_guest_μB": 0.51, "highest_filled_orbital": {"eV": -0.04, "percent_on_the_guest": 38}, "lowest_empty_orbital": {"eV": 0.39, "percent_on_the_guest": 48}}, "+1": {"is_settled": false, "nearest_atoms_Å": {"Te": [2.62, 2.62, 2.62, 2.63]}, "guest_off_its_site_Å": 0.01, "largest_move_of_a_host_atom_Å": 0.23, "the_cell's_moment_μB": 2, "moment_on_the_guest_μB": 1.13, "highest_filled_orbital": {"eV": 0.17, "percent_on_the_guest": 40}, "lowest_empty_orbital": {"eV": 0.6, "percent_on_the_guest": 48}}, "0": {"nearest_atoms_Å": {"Te": [2.68, 2.68, 2.68, 2.68]}, "guest_off_its_site_Å": 0.0, "largest_move_of_a_host_atom_Å": 0.11, "the_cell's_moment_μB": 3, "moment_on_the_guest_μB": 1.75, "highest_filled_orbital": {"eV": 0.39, "percent_on_the_guest": 42}, "lowest_empty_orbital": {"eV": 1.46, "percent_on_the_guest": 75}}, "-1": {"nearest_atoms_Å": {"Te": [2.67, 2.67, 2.71, 2.71]}, "guest_off_its_site_Å": 0.28, "largest_move_of_a_host_atom_Å": 0.25, "the_cell's_moment_μB": 2, "moment_on_the_guest_μB": 1.39, "highest_filled_orbital": {"eV": 1.38, "percent_on_the_guest": 75}, "lowest_empty_orbital": {"eV": 2.33, "percent_on_the_guest": 81}}}}, "HSE06": {"moments_and_shares": "Hirshfeld's and Voronoi's, in our DFT code", "nearest_atoms_of_the_replaced_atom_Å": {"Te": [2.79, 2.78, 2.79, 2.79]}, "by_charge": {"+1": {"nearest_atoms_Å": {"Te": [2.6, 2.6, 2.61, 2.61]}, "guest_off_its_site_Å": 0.01, "largest_move_of_a_host_atom_Å": 0.24, "the_cell's_moment_μB": 2, "moment_on_the_guest_μB": 1.19, "highest_filled_orbital": {"eV": 0.04, "percent_on_the_guest": 19}, "lowest_empty_orbital": {"eV": 0.99, "percent_on_the_guest": 33}}, "0": {"no_atom_moved_in_this_functional": true, "nearest_atoms_Å": {"Te": [2.68, 2.68, 2.68, 2.68]}, "guest_off_its_site_Å": 0.0, "largest_move_of_a_host_atom_Å": 0.11, "the_cell's_moment_μB": 3, "moment_on_the_guest_μB": 1.88, "highest_filled_orbital": {"eV": 0.22, "percent_on_the_guest": 21}, "lowest_empty_orbital": {"eV": 2.06, "percent_on_the_guest": 58}}, "-1": {"nearest_atoms_Å": {"Te": [2.68, 2.69, 2.73, 2.73]}, "guest_off_its_site_Å": 0.28, "largest_move_of_a_host_atom_Å": 0.23, "the_cell's_moment_μB": 2, "moment_on_the_guest_μB": 1.51, "highest_filled_orbital": {"eV": 1.09, "percent_on_the_guest": 51}, "lowest_empty_orbital": {"eV": 3.13, "percent_on_the_guest": 60}}}}, "DD-RSH-CAM": {"moments_and_shares": "Hirshfeld's and Voronoi's, in our DFT code", "nearest_atoms_of_the_replaced_atom_Å": {"Te": [2.78, 2.78, 2.78, 2.78]}, "by_charge": {"+1": {"nearest_atoms_Å": {"Te": [2.64, 2.64, 2.64, 2.65]}, "guest_off_its_site_Å": 0.01, "largest_move_of_a_host_atom_Å": 0.22, "the_cell's_moment_μB": 2, "moment_on_the_guest_μB": 1.66, "highest_filled_orbital": {"eV": -0.13, "percent_on_the_guest": 10}, "lowest_empty_orbital": {"eV": 1.07, "percent_on_the_guest": 22}}, "0": {"nearest_atoms_Å": {"Te": [2.72, 2.72, 2.73, 2.73]}, "guest_off_its_site_Å": 0.01, "largest_move_of_a_host_atom_Å": 0.06, "the_cell's_moment_μB": 3, "moment_on_the_guest_μB": 2.17, "highest_filled_orbital": {"eV": -0.03, "percent_on_the_guest": 11}, "lowest_empty_orbital": {"eV": 2.94, "percent_on_the_guest": 62}}, "-1": {"nearest_atoms_Å": {"Te": [2.73, 2.73, 2.78, 2.78]}, "guest_off_its_site_Å": 0.28, "largest_move_of_a_host_atom_Å": 0.17, "the_cell's_moment_μB": 2, "moment_on_the_guest_μB": 1.69, "highest_filled_orbital": {"eV": 0.8, "percent_on_the_guest": 42}, "lowest_empty_orbital": {"eV": 4.27, "percent_on_the_guest": 21}}}}}, "structure": {"host": {"relaxed_in": "r²SCAN+rVV10", "relaxed_by": "our DFT code", "cell": {"a": 6.458}, "sites": [["Mg", "3c", 0, 0.5, 0.5], ["Cd", "1a", 0, 0, 0], ["Te", "4e", 0.2529, 0.2529, 0.2529]], "starting_structure": "an ordered model of a disordered alloy, made by putting other elements into a structure from the Materials Project or the Crystallography Open Database and relaxing it with the learned potential PET-OMat"}, "defect_in_r²SCAN+rVV10": {"supercell_vectors_Å": [[6.458, -6.458, 6.458], [6.458, -6.458, -6.458], [6.458, 12.917, 0.0]], "the_16_nearest_atoms_from_the_guest_by_charge_Å": {"+2": [["Te", 1.49, 1.42, 1.53], ["Te", -1.5, -1.4, 1.55], ["Te", -1.62, 1.55, -1.29], ["Te", 1.62, -1.54, -1.3], ["Cd", -0.09, -3.2, -3.05], ["Cd", 0.09, 3.2, -3.05], ["Mg", -3.26, -0.05, -3.06], ["Mg", 3.27, 0.07, -3.06], ["Mg", -3.27, -3.2, 0.02], ["Mg", 3.27, 3.21, 0.02], ["Cd", 0.05, -3.22, 3.3], ["Cd", -0.05, 3.23, 3.29], ["Mg", 3.26, -0.09, 3.31], ["Mg", -3.26, 0.1, 3.32], ["Mg", 3.32, -3.31, 0.2], ["Mg", -3.32, 3.32, 0.2]], "+1, not settled": [["Te", -1.59, -1.56, 1.39], ["Te", 1.58, 1.56, 1.39], ["Te", -1.58, 1.57, -1.38], ["Te", 1.58, -1.57, -1.39], ["Mg", -3.2, -0.04, -3.12], ["Mg", 3.21, 0.04, -3.12], ["Mg", 3.21, -0.04, 3.13], ["Mg", -3.21, 0.04, 3.13], ["Cd", 0.05, 3.2, -3.15], ["Cd", -0.05, -3.2, -3.15], ["Cd", 0.02, -3.22, 3.14], ["Cd", -0.01, 3.22, 3.14], ["Mg", -3.3, -3.28, -0.08], ["Mg", 3.3, 3.28, -0.08], ["Mg", 3.3, -3.31, 0.05], ["Mg", -3.3, 3.31, 0.05]], "0": [["Te", 1.57, 1.53, 1.53], ["Te", -1.57, -1.53, 1.54], ["Te", 1.57, -1.54, -1.53], ["Te", -1.57, 1.54, -1.53], ["Cd", 0.0, 3.2, 3.2], ["Mg", -3.21, -0.01, -3.2], ["Mg", -3.21, 0.02, 3.2], ["Mg", 3.21, 0.01, -3.2], ["Mg", -3.2, -3.21, -0.01], ["Mg", 3.21, -0.02, 3.21], ["Cd", 0.0, -3.21, -3.21], ["Cd", 0.0, -3.22, 3.2], ["Cd", 0.0, 3.21, -3.21], ["Mg", 3.21, 3.21, -0.02], ["Mg", -3.21, 3.22, 0.01], ["Mg", 3.21, -3.22, 0.01]], "-1": [["Te", -1.7, -1.66, 1.22], ["Te", 1.71, 1.65, 1.22], ["Te", 1.51, -1.45, -1.71], ["Te", -1.51, 1.45, -1.71], ["Cd", 0.04, 3.18, 2.87], ["Cd", -0.03, -3.19, 2.87], ["Mg", -3.2, -0.01, 2.88], ["Mg", 3.2, 0.01, 2.88], ["Mg", -3.2, 3.18, -0.32], ["Mg", 3.2, -3.18, -0.33], ["Cd", -0.07, 3.13, -3.42], ["Cd", 0.07, -3.13, -3.43], ["Mg", -3.28, -3.31, -0.31], ["Mg", -3.16, 0.02, -3.44], ["Mg", 3.28, 3.3, -0.31], ["Mg", 3.16, -0.02, -3.44]]}}}, "notes": {"on all the methods": ["Charges from +3 to −3 were calculated, in a supercell of 48 atoms whose images lie 11.2 Å apart. There, at one mean-value k-point, away from Γ, VASP relaxed 59 defect structures with PBEsol, and then, with r²SCAN+rVV10, the best at each charge that the defect held. A relaxation stops, often at its first step in the second functional, once it is predicted to gain under 4 meV more in the first or 8 meV in the second (16 after its first step), and that gain is counted. One that runs out of steps may have up to 50 meV left. The size correction (after Kumagai and Oba) uses a static permittivity of 7.9. Of the structures in PBEsol, 32 began from random distortions, at charges of +3, +2, +1, 0, −1 and −2. Where PBEsol left other forms near the best there, the lowest few were relaxed in r²SCAN+rVV10 too. That stage found no clearly lower state that is counted.", "Only the nearest neighbours are listed, so longer bonds may be left out.", "Every value leaves out spin–orbit coupling, which in r²SCAN+rVV10 narrows the host's gap by 0.26 eV (11%).", "The host was relaxed with its symmetry kept. On a coarser k-mesh that both codes took, VASP's gap with the supercell's PAW files differs from our DFT code's in HSE06 by −0.081 eV (−3.0%), and in DD-RSH-CAM by −0.085 eV (−2.5%). The conduction-band bottom is set by our DFT code's gap, so depths below it from VASP's cells would change by as much against VASP's own.", "DD-RSH-CAM's share of exact exchange comes from the electronic permittivity in r²SCAN, and wasn't made self-consistent. Fitted to the screening in the random-phase approximation on r²SCAN's bands, its inverse range is 1.11 Å⁻¹.", "The search can still miss a lower structure. In 91 settled defects of a random sample, twelve further random starting structures at each charge that they held lowered the least energy at some Fermi level by over 0.1 eV in 11, in r²SCAN's first supercell. The median of those falls was 0.4 eV (17% of the gap), and the largest 1.9 eV. Counting unstable charges too, 27 of 424 states fell by over 0.1 eV. This record's values include no such further random structures.", "To scale any error here, 0.1 eV is 3.6% of this crystal's gap in HSE06. The tests and other runs of ours that the methods' notes cite mostly used earlier builds of the programs."], "on r²SCAN+rVV10": ["Aligned by the mean electrostatic potential, HSE06's valence-band top lies 0.29 eV below r²SCAN+rVV10's, and its conduction-band bottom 0.06 eV above r²SCAN+rVV10's, whose gap is 2.40 eV with the supercell's settings. Unless it is said below, a deep level stays put while those edges move, so its depth changes by that edge's shift.", "With r²SCAN+rVV10, VASP also relaxed the states that are stable or nearly so in a larger supercell, of 96 atoms whose images lie 15.8 Å apart, and corrected them likewise. That changed their energies by −0.07 eV at +2, −0.01 eV at +1, −0.02 eV at 0 and −0.01 eV at −1. The results include those changes, while the structures and the relaxation that follows a capture are the first cell's. Any other charge takes the change of the nearest one that was repeated. Counting from the valence-band top, the first cell alone gave (+2/+1) at 0.12 eV; (+1/0) at 0.62 eV; (0/−1) at 1.89 eV.", "At a charge of +1, with two unpaired electrons and 75% of the atoms' spin on one Rh, it has 4 Te at 2.62 Å, where Mg had 4 Te at 2.79 Å. At a charge of 0, with three unpaired electrons and 76% of the atoms' spin on one Rh, it has 4 Te at 2.68 Å, where Mg had 4 Te at 2.79 Å. At a charge of +2, with one unpaired electron and 69% of the atoms' spin on one Rh, it has 4 Te at 2.58 Å, where Mg had 4 Te at 2.79 Å. At a charge of −1, with two unpaired electrons and 86% of the atoms' spin on one Rh, it has 4 Te at 2.67 to 2.71 Å, where Mg had 4 Te at 2.79 Å, and lies 0.3 Å off the site.", "These energies put the crystal 1 meV per atom above its competing phases of other formulas, which is within the functional's error, so it is taken as level with them, which narrows the chemical potentials' range or fixes them.", "At a charge of −1 the defect can capture a hole from the valence-band top, which frees 1.90 eV. The atoms then move, by 5.6 amu^½ Å in mass-weighted distance, and give 0.31 eV to phonons, so the emission peaks at 1.59 eV. Of that relaxation, 0.09 eV is the correction for the cell's size, mostly for the ions' polarisation beyond it. The motion and its forces are only those within the cell. By the forces that set off that motion, the phonons' mean energy is 17 meV, and so the Huang–Rhys factor is 18. That makes the band 0.17 eV wide at half its height in the cold, and 0.30 eV at 300 K. The two states' parabolas cross 2.1 eV up, which is the classical barrier to capture without light. Any error in HSE06's gap passes into these energies. Stiff modes rule the phonons' mean energy, so the Huang–Rhys factor is a lower bound. This isn't the light of a transition within Rh's own d or f shells, which wasn't calculated. In our tests of an earlier version of this method in GaN, emission peaks were 0.15 to 0.9 eV too low, or 4 to 26% of its gap.", "Where Rh has a partly filled d or f shell, its levels are less sure, since r²SCAN misplaces such a shell. The spin isn't settled, since in the first supercell, with no unpaired electrons the charge of +1 lies only about 0.12 eV higher than with two. That near the valence-band top, and at so high a charge, (+2/+1) may not lie in the gap at all, given the error of the correction for the cell's size.", "With the Fermi level at the valence-band top, the formation energy is 10.80 eV at a charge of −3. By these runs that charge is never stable, and in a larger cell the defect may not keep it.", "At a charge of +3, where it isn't stable, the last carriers may be the band's own, which only so small a cell holds near the defect. The size correction reaches 1.7 eV in the first supercell, so the energy at a charge of +3 is less sure. The level (+2/+1) lies inside r²SCAN's own valence band, and would leave the gap if it moved with that edge to HSE06's. HSE06 often makes so wide a gap too narrow, by a few tenths of an eV or, in the widest, by over 2 eV, so levels may lie further from one edge or both than is given, and one just inside the true gap may be missed. The edges' error also passes into the formation energies of charged states, and of those with a shallow or localised carrier.", "The chemical potentials rest on energies at 0 K in r²SCAN+rVV10, by our DFT code, of the elements, the host and any competing phases, each relaxed within its symmetry and searched for lower magnetic states in small cells. Those phases were picked from lists of known and predicted crystals by earlier calculations and learned potentials' estimates, so one may have been missed. Unmeasured cells that seem to be only the host with a little of the guest weren't counted.", "The formation energy depends only on the difference between the two chemical potentials, and other pairs may give the same."], "on HSE06": ["Our DFT code then relaxed the perfect cell and eight of the defect's structures in HSE06, on the same lattice but without dispersion forces. The perfect cell's atoms hardly moved. The valence-band top and the gap of 2.75 eV are HSE06's by our DFT code for the crystal's own cell, whose atoms were relaxed likewise, but on a k-mesh and with its symmetry kept. That hardly changed the gap.", "At each structure's end our DFT code searched for a lower electronic state, with the net spin free. The atoms were held in that search, so it can miss a state that is lower only once they have moved. For the states that count it found none more than 0.03 eV lower.", "With r²SCAN+rVV10, VASP also relaxed the states that are stable or nearly so in a larger supercell, of 96 atoms whose images lie 15.8 Å apart, and corrected them likewise. That changed their energies by −0.07 eV at +2, −0.01 eV at +1, −0.02 eV at 0 and −0.01 eV at −1. HSE06 wasn't run in that cell, and its energies at those charges are given the same changes. Any other charge takes the change of the nearest one that was repeated.", "As the Fermi level rises through the gap, the defect's charge goes from +1 to 0, then −1. (+1/0) lies 0.38 eV above the valence-band top and 2.37 eV below the conduction-band bottom. (0/−1) lies 1.75 eV above the valence-band top and 1.00 eV below the conduction-band bottom.", "Counting from the valence-band top, the study from r²SCAN+rVV10's energies, in the same gap, has (+2/+1) at 0.18 eV; (+1/0) at 0.62 eV; (0/−1) at 1.90 eV.", "At a charge of +1, with two unpaired electrons and 60% of the atoms' spin on one Rh, it has 4 Te at 2.61 Å, where Mg had 4 Te at 2.79 Å. At a charge of 0, with three unpaired electrons and 63% of the atoms' spin on one Rh, it has 4 Te at 2.68 Å, where Mg had 4 Te at 2.79 Å. At a charge of −1, with two unpaired electrons and 75% of the atoms' spin on one Rh, it has 4 Te at 2.68 to 2.73 Å, where Mg had 4 Te at 2.79 Å, and lies 0.3 Å off the site.", "The defect's own relaxation in HSE06 gained 0.03 eV at +3, 0.01 eV at +2, 0.00 eV at +1, 0.00 eV at 0, 0.01 eV at −1, 0.01 eV at −2 and 0.01 eV at −3.", "At a charge of −1 the defect can capture a hole from the valence-band top, which frees 1.75 eV. The atoms then move, by 5.4 amu^½ Å in mass-weighted distance, and give 0.32 eV to phonons, so the emission peaks at 1.43 eV. Of that relaxation, 0.09 eV is the correction for the cell's size, mostly for the ions' polarisation beyond it. The motion and its forces are only those within the cell. By the forces that set off that motion, the phonons' mean energy is 18 meV, and so the Huang–Rhys factor is 17. That makes the band 0.18 eV wide at half its height in the cold, and 0.31 eV at 300 K. The two states' parabolas cross 1.6 eV up, which is the classical barrier to capture without light. Any error in HSE06's gap passes into these energies. Stiff modes rule the phonons' mean energy, so the Huang–Rhys factor is a lower bound. This isn't the light of a transition within Rh's own d or f shells, which wasn't calculated. This hybrid's light, as it's calculated here, wasn't checked against measurement.", "Where Rh has a partly filled d or f shell, its levels are less sure, since its starting structures and spins come from semilocal functionals, and a hybrid too can misplace such a shell.", "HSE06 often makes so wide a gap too narrow, by a few tenths of an eV or, in the widest, by over 2 eV, so levels may lie further from one edge or both than is given, and one just inside the true gap may be missed."], "on DD-RSH-CAM": ["Our DFT code then relaxed the perfect cell and eight of the defect's structures in DD-RSH-CAM, on the same lattice but without dispersion forces. The perfect cell's atoms moved by up to 0.01 Å, which gained 0.00 eV, and the defect's structures were given the same moves beforehand. The valence-band top and the gap of 3.36 eV are DD-RSH-CAM's by our DFT code for the crystal's own cell, whose atoms were relaxed likewise, but on a k-mesh and with its symmetry kept. That narrowed the gap by 0.01 eV. DD-RSH-CAM's share of exact exchange falls from 100% at short range to 18% at long range, which is the inverse of the crystal's electronic permittivity, and is half way between at 0.4 Å.", "At each structure's end our DFT code searched for a lower electronic state, with the net spin free. The atoms were held in that search, so it can miss a state that is lower only once they have moved. For the states that count it found none more than 0.03 eV lower.", "With r²SCAN+rVV10, VASP also relaxed the states that are stable or nearly so in a larger supercell, of 96 atoms whose images lie 15.8 Å apart, and corrected them likewise. That changed their energies by −0.07 eV at +2, −0.01 eV at +1, −0.02 eV at 0 and −0.01 eV at −1. DD-RSH-CAM wasn't run in that cell, and its energies at those charges are given the same changes. Any other charge takes the change of the nearest one that was repeated.", "As the Fermi level rises through the gap, the defect's charge goes from +1 to 0, then −1. (+1/0) lies 0.28 eV above the valence-band top and 3.07 eV below the conduction-band bottom. (0/−1) lies 2.00 eV above the valence-band top and 1.36 eV below the conduction-band bottom.", "Counting from the valence-band top, the study from r²SCAN+rVV10's energies, in HSE06's gap of 2.8 eV, has (+2/+1) at 0.18 eV; (+1/0) at 0.62 eV; (0/−1) at 1.90 eV. That puts (+2/+1) 2.57 eV, (+1/0) 2.14 eV and (0/−1) 0.85 eV below HSE06's conduction-band bottom.", "At a charge of +1, with two unpaired electrons and 80% of the atoms' spin on one Rh, it has 4 Te at 2.64 Å, where Mg had 4 Te at 2.78 Å. At a charge of 0, with three unpaired electrons and 72% of the atoms' spin on one Rh, it has 4 Te at 2.73 Å, where Mg had 4 Te at 2.78 Å. At a charge of −1, with two unpaired electrons and 84% of the atoms' spin on one Rh, it has 4 Te at 2.73 to 2.78 Å, where Mg had 4 Te at 2.78 Å, and lies 0.3 Å off the site.", "The defect's own relaxation in DD-RSH-CAM gained 0.06 eV at +3, 0.01 eV at +2, 0.01 eV at +1, 0.03 eV at 0, 0.06 eV at −1, 0.03 eV at −2 and 0.02 eV at −3.", "At a charge of −1 the defect can capture a hole from the valence-band top, which frees 2.00 eV. Of that relaxation, 0.09 eV is the correction for the cell's size, mostly for the ions' polarisation beyond it. The motion and its forces are only those within the cell. By the forces that set off that motion, the phonons' mean energy is 19 meV, and so the Huang–Rhys factor is 17. That makes the band 0.18 eV wide at half its height in the cold, and 0.31 eV at 300 K. The two states' parabolas cross 2.2 eV up, which is the classical barrier to capture without light. Any error in DD-RSH-CAM's gap passes into these energies. Stiff modes rule the phonons' mean energy, so the Huang–Rhys factor is a lower bound. This isn't the light of a transition within Rh's own d or f shells, which wasn't calculated. This hybrid's light, as it's calculated here, wasn't checked against measurement.", "Where Rh has a partly filled d or f shell, its levels are less sure, since its starting structures and spins come from semilocal functionals, and a hybrid too can misplace such a shell."]}, "run_times": ["HSE06 single point, with a search for lower states, in our DFT code (48 atoms): 19 s on one H200.", "HSE06 relaxation, with a search for lower states, in our DFT code (48 atoms): 11 s on one H200.", "HSE06 band edges of the host in our DFT code, 2 runs (8 atoms): 7 to 15 s each on 16 vCPUs (AMD EPYC).", "HSE06 relaxation of the host's own cell in our DFT code (8 atoms): 12 s on 8 vCPUs (Intel Xeon).", "HSE06 relaxation, with a search for lower states, in our DFT code, 8 runs (48 atoms): 318 to 2,479 s each on 8 vCPUs (AMD EPYC, Intel Xeon).", "DD-RSH-CAM single point, with a search for lower states, in our DFT code (48 atoms): 22 s on one H200.", "DD-RSH-CAM relaxation, with a search for lower states, in our DFT code (48 atoms): 21 s on one H200.", "DD-RSH-CAM band edges of the host in our DFT code, 2 runs (8 atoms): 10 to 39 s each on 16 vCPUs (AMD EPYC, Intel Xeon).", "DD-RSH-CAM relaxation of the host's own cell in our DFT code (8 atoms): 51 s on 8 vCPUs (Intel Xeon).", "DD-RSH-CAM relaxation, with a search for lower states, in our DFT code, 8 runs (48 atoms): 718 to 2,279 s each on 8 vCPUs (AMD EPYC, Intel Xeon).", "HSE06 single point, with a search for lower states, in our DFT code (48 atoms): 906 s on 8 vCPUs (Intel Xeon).", "DD-RSH-CAM single point, with a search for lower states, in our DFT code (48 atoms): 534 s on 8 vCPUs (Intel Xeon).", "HSE06 single point of a reference in our DFT code, 2 runs (1 to 2 atoms): 16 to 19 s each on 8 vCPUs (AMD EPYC).", "r²SCAN+rVV10 single point, with a search for lower states, in our DFT code, 5 runs (48 atoms): 107 to 299 s each on 8 vCPUs (Intel Xeon).", "r²SCAN+rVV10 single point of a reference in our DFT code, 2 runs (1 to 2 atoms): 3 to 5 s each on 8 vCPUs (AMD EPYC, Intel Xeon)."]}